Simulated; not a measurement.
{"material": "amorphous SiO₂/largely crystalline HfO₂ with an oxide layer of Y", "family": "dipole layers between amorphous silica and largely crystalline hafnia", "design": {"dopant": "Y", "codopant": null, "share": 50}, "added_cations_1e14_per_cm2": {"Y": 7.26}, "method": "Learned potentials made this structure. NEP89 quenched the two films, and PET-MAD relaxed them, and then, with every mass set to 25 u, melted the middle of the stack at 5000 K, held it at 3200 K for 4.5 ps, cooled it to 1400 K in 9 ps and then to 100 K, and relaxed it. r²SCAN at 500 eV (PAW, Γ point, dipole correction) then relaxed it for up to 12 steps, towards 0.12 eV/Å. Atoms tagged 0 stayed where the potentials put them, and those tagged 2 moved as one body. The undoped stacks' and crystalline oxides' values were calculated beforehand in the DFT code, with the same PAW files. A threshold shift is the vacuum step of a blank, which is the same stack with a layer of HfO₂, less this stack's.", "check_against_measurements": "This method missed its check: for six elements, differences between mean shifts were 0.32 V off, where 0.25 was allowed and predicting no change gives 0.44. That supports a large change's direction, and not its size. The other quantities are unchecked. Measured with Y alone, in other stacks: −0.14 V for 0.1 nm of its oxide, and −0.22 V for 0.7 nm (Zheng et al., IEEE Transactions on Electron Devices, 2022).", "limits": "There is no silicon channel, gate metal or fixed charge, and the layer was put at the interface by hand. The potentials have no explicit long-range electrostatics. PET-MAD's energies favour large dipoles more than r²SCAN's do, so it probably exaggerates differences between layers. The slab's free faces can set its gap. The melt's height is fixed by an assumed volume for each oxide, which the added thickness mostly repeats.", "note": "This is one small glass. Its step scatters from glass to glass by 0.6 to 1.2 V, depending on the layer, so only the mean of many is a prediction. A state's shares are as the DFT code divides it among the atoms, and another division would give other shares.", "zero_of_the_shifts": "The blank only adds HfO₂ to HfO₂, which should shift nothing, yet its vacuum step lies 0.26 ± 0.05 V from that of the stack with no layer, for an unknown cause. So the zero of these shifts is unsure by about that much, and those from the blank were mostly more negative than the measured ones.", "threshold_shift_of_all_cells_V": {"mean": -0.468, "standard_error": 0.07, "cells": 128, "mean_from_the_stack_with_no_layer": -0.203}, "r2SCAN": {"vacuum_step_hafnia_less_silica_eV": -1.319, "slab_gap_eV": 4.235, "highest_filled_state_shares": {"O": 0.95, "Si": 0.02, "Hf": 0.01, "Y": 0.02}, "lowest_empty_state_shares": {"O": 0.57, "Si": 0.05, "Hf": 0.12, "Y": 0.26}, "threshold_shift_V": -0.522, "largest_force_left_eV_per_angstrom": 0.093, "dopants": {"Y": {"effective_coordination_number": 5.07, "oxygen_bond_angstrom": 2.237, "share_of_its_oxygens_on_Si": 0.5, "share_of_its_oxygens_on_Hf": 0.66}}, "Si_O_Si_bridges": 39, "oxygens_on_one_Si": 18, "O_O_bonds": 0}, "structure_from_the_learned_potentials": {"cell_angstrom": [10.5, 10.5, 29.0], "elements": "O Si O Si O O Si Si O Si O Si O O O O Si O O O O Si Si O O O Si O O O O O Si O O O O Si O O O O Si O O Si Si Si O O O Si O O Si O O O O O O Si Si O O O O O Si Si Si Si O Hf O O Hf O O O Hf Hf O O O Hf O Hf O Hf O O Hf O O O O Hf O O O O O Hf Hf O O Hf Hf O O Hf Hf O Hf O O Hf O O O O O O O O Hf O Hf O Hf O O O O O O Hf O O O Hf Hf Hf O O Y Y O O Y O O O Y O O Y Y O O O Y Y", "tags": "00111000011111000101011110011001010101110110101111110011011000000000001111222222211212111121222212111111212122222222212111122221112212121111211111111111111111111111", "positions_angstrom": [[10.264, 2.8, 5.4], [2.263, 7.018, 6.945], [1.461, 5.675, 10.258], [4.757, 8.625, 14.832], [3.208, 7.248, 11.356], [3.798, 2.827, 8.19], [10.419, 5.594, 7.44], [8.931, 3.667, 5.909], [3.517, 6.931, 5.942], [0.14, 9.532, 14.941], [3.83, 0.572, 9.785], [4.069, 2.199, 9.668], [8.886, 6.552, 10.518], [2.685, 8.009, 18.213], [2.628, 7.058, 8.525], [5.298, 7.05, 7.766], [6.586, 6.3, 8.358], [10.288, 0.569, 15.294], [7.691, 7.498, 8.423], [8.677, 1.111, 12.163], [1.378, 5.684, 6.762], [4.002, 3.849, 15.002], [6.082, 6.082, 14.226], [9.196, 2.402, 9.866], [1.418, 6.386, 14.621], [4.754, 1.205, 6.248], [3.985, 2.627, 6.585], [6.183, 10.08, 10.936], [2.399, 4.114, 15.326], [5.816, 10.239, 8.219], [1.142, 0.468, 6.031], [6.348, 6.439, 12.654], [9.658, 3.0, 8.471], [9.546, 4.833, 18.228], [2.437, 2.69, 6.037], [10.388, 2.924, 12.052], [10.167, 6.987, 8.217], [6.426, 5.261, 11.448], [5.709, 2.003, 9.828], [5.292, 9.979, 14.187], [7.506, 3.908, 5.123], [1.282, 8.423, 10.565], [5.496, 0.327, 9.722], [3.308, 9.922, 7.341], [0.355, 0.48, 10.76], [5.055, 7.336, 6.178], [0.406, 9.631, 9.865], [9.038, 7.526, 9.29], [6.331, 5.728, 9.893], [3.52, 7.838, 14.152], [9.394, 9.064, 9.694], [3.634, 3.785, 12.209], [1.452, 8.335, 6.437], [1.031, 9.946, 8.437], [2.222, 7.048, 10.08], [4.043, 2.982, 13.618], [5.306, 8.948, 5.955], [3.255, 2.919, 10.895], [2.285, 4.605, 12.772], [5.923, 6.235, 5.313], [10.247, 4.506, 8.623], [1.723, 9.815, 7.016], [6.281, 4.722, 5.884], [6.855, 5.044, 7.374], [4.933, 3.802, 5.956], [8.547, 2.899, 7.292], [9.44, 5.187, 6.219], [0.447, 2.175, 7.886], [0.943, 2.064, 6.316], [4.836, 10.209, 6.913], [1.414, 4.791, 14.175], [9.847, 1.67, 11.208], [3.0, 2.782, 18.661], [0.944, 9.253, 18.306], [0.88, 6.333, 23.814], [0.875, 8.774, 23.875], [9.63, 2.386, 23.452], [2.626, 6.382, 21.855], [4.376, 6.332, 23.812], [2.627, 1.134, 21.871], [2.626, 7.628, 23.444], [4.535, 4.056, 18.382], [7.931, 0.014, 20.306], [9.626, 9.107, 22.062], [8.056, 1.834, 18.592], [6.129, 2.386, 23.453], [4.372, 0.105, 20.194], [6.336, 1.123, 19.628], [4.404, 7.753, 19.987], [2.67, 6.569, 19.702], [6.124, 6.386, 21.854], [0.838, 10.325, 20.143], [0.879, 4.969, 22.337], [2.627, 3.852, 22.056], [7.878, 8.775, 23.877], [0.878, 3.531, 23.871], [8.154, 7.528, 19.227], [9.627, 7.63, 23.445], [5.527, 0.39, 17.939], [6.018, 8.107, 18.131], [6.255, 5.296, 17.935], [0.789, 2.387, 20.166], [0.913, 8.763, 16.249], [9.555, 6.22, 19.77], [4.377, 10.221, 22.353], [9.558, 10.006, 18.067], [9.63, 6.382, 21.858], [1.858, 7.695, 12.809], [7.878, 10.222, 22.355], [6.129, 3.857, 22.058], [7.879, 1.089, 23.83], [2.628, 2.384, 23.453], [0.877, 10.221, 22.354], [9.631, 3.852, 22.054], [7.881, 4.969, 22.334], [0.881, 1.087, 23.83], [4.375, 8.773, 23.873], [9.662, 1.098, 19.691], [4.379, 1.087, 23.828], [6.038, 7.559, 14.95], [2.809, 5.441, 17.919], [7.544, 0.041, 16.226], [10.345, 4.44, 14.234], [6.128, 9.111, 22.066], [7.881, 3.531, 23.868], [6.128, 1.138, 21.871], [6.127, 7.629, 23.444], [9.234, 8.718, 14.693], [7.993, 4.856, 16.948], [4.352, 5.234, 20.067], [4.377, 4.968, 22.336], [2.626, 9.107, 22.062], [8.721, 6.621, 16.452], [9.628, 1.133, 21.872], [0.076, 1.864, 17.881], [7.876, 6.334, 23.808], [0.578, 7.583, 19.353], [2.472, 1.244, 19.805], [0.997, 5.22, 20.18], [6.824, 1.701, 14.006], [4.377, 3.53, 23.869], [9.043, 1.314, 16.714], [4.369, 9.252, 18.497], [6.262, 6.668, 19.646], [4.715, 3.17, 16.279], [1.113, 9.324, 13.657], [7.948, 8.583, 17.22], [2.676, 7.162, 16.231], [4.695, 5.323, 14.719], [2.573, 10.489, 18.232], [8.459, 3.04, 13.541], [7.726, 4.381, 11.901], [4.977, 4.553, 11.787], [8.418, 3.101, 15.99], [7.058, 10.392, 12.826], [5.637, 2.914, 19.441], [4.194, 8.915, 16.324], [5.699, 1.05, 15.759], [10.21, 5.02, 11.131], [7.375, 5.232, 14.746], [0.154, 6.703, 12.553], [7.78, 5.283, 20.291], [9.342, 6.591, 14.302], [1.015, 3.764, 18.459]]}, "structure_after_r2SCAN": {"cell_angstrom": [10.5, 10.5, 29.0], "elements": "O Si O Si O O Si Si O Si O Si O O O O Si O O O O Si Si O O O Si O O O O O Si O O O O Si O O O O Si O O Si Si Si O O O Si O O Si O O O O O O Si Si O O O O O Si Si Si Si O Hf O O Hf O O O Hf Hf O O O Hf O Hf O Hf O O Hf O O O O Hf O O O O O Hf Hf O O Hf Hf O O Hf Hf O Hf O O Hf O O O O O O O O Hf O Hf O Hf O O O O O O Hf O O O Hf Hf Hf O O Y Y O O Y O O O Y O O Y Y O O O Y Y", "tags": "00111000011111000101011110011001010101110110101111110011011000000000001111222222211212111121222212111111212122222222212111122221112212121111211111111111111111111111", "positions_angstrom": [[10.264, 2.8, 5.4], [2.263, 7.018, 6.945], [1.537, 5.649, 10.243], [4.968, 8.604, 14.746], [3.328, 7.221, 11.291], [3.798, 2.827, 8.19], [10.419, 5.594, 7.44], [8.931, 3.667, 5.909], [3.517, 6.931, 5.942], [0.382, 9.537, 14.831], [3.876, 0.575, 9.808], [4.106, 2.199, 9.654], [8.905, 6.578, 10.542], [2.957, 8.008, 18.117], [2.628, 7.058, 8.525], [5.298, 7.05, 7.766], [6.586, 6.3, 8.358], [10.532, 0.577, 15.155], [7.691, 7.498, 8.423], [8.854, 1.124, 12.181], [1.378, 5.684, 6.762], [4.131, 3.827, 14.953], [6.228, 6.044, 14.18], [9.238, 2.356, 9.857], [1.592, 6.397, 14.576], [4.754, 1.205, 6.248], [3.985, 2.627, 6.585], [6.274, 10.109, 10.9], [2.529, 4.106, 15.296], [5.816, 10.239, 8.219], [1.142, 0.468, 6.031], [6.46, 6.41, 12.608], [9.658, 3.0, 8.471], [9.856, 4.846, 18.055], [2.437, 2.69, 6.037], [10.536, 2.958, 11.967], [10.167, 6.987, 8.217], [6.527, 5.232, 11.414], [5.747, 2.019, 9.787], [5.494, 9.964, 14.113], [7.506, 3.908, 5.123], [1.364, 8.407, 10.547], [5.537, 0.346, 9.712], [3.308, 9.922, 7.341], [0.467, 0.469, 10.755], [5.055, 7.336, 6.178], [0.464, 9.61, 9.878], [9.043, 7.533, 9.293], [6.368, 5.71, 9.873], [3.732, 7.816, 14.071], [9.445, 9.053, 9.726], [3.737, 3.776, 12.182], [1.452, 8.335, 6.437], [1.031, 9.946, 8.437], [2.282, 7.028, 10.073], [4.137, 2.956, 13.577], [5.306, 8.948, 5.955], [3.313, 2.934, 10.874], [2.432, 4.646, 12.75], [5.923, 6.235, 5.313], [10.247, 4.506, 8.623], [1.723, 9.815, 7.016], [6.281, 4.722, 5.884], [6.855, 5.044, 7.374], [4.933, 3.802, 5.956], [8.547, 2.899, 7.292], [9.44, 5.187, 6.219], [0.447, 2.175, 7.886], [0.943, 2.064, 6.316], [4.836, 10.209, 6.913], [1.551, 4.809, 14.141], [9.979, 1.679, 11.179], [3.293, 2.784, 18.558], [1.226, 9.258, 18.173], [1.189, 6.326, 23.669], [1.184, 8.767, 23.73], [9.938, 2.379, 23.307], [2.935, 6.375, 21.71], [4.684, 6.324, 23.667], [2.936, 1.127, 21.726], [2.935, 7.621, 23.299], [4.825, 4.047, 18.272], [8.24, 0.004, 20.161], [9.935, 9.1, 21.917], [8.342, 1.845, 18.466], [6.438, 2.379, 23.308], [4.674, 0.096, 20.06], [6.634, 1.111, 19.502], [4.703, 7.736, 19.867], [2.961, 6.554, 19.574], [6.432, 6.379, 21.709], [1.135, 10.321, 20.0], [1.188, 4.962, 22.192], [2.936, 3.845, 21.91], [8.187, 8.767, 23.732], [1.186, 3.524, 23.726], [8.447, 7.515, 19.087], [9.936, 7.623, 23.3], [5.851, 0.341, 17.825], [6.301, 8.076, 17.99], [6.53, 5.272, 17.803], [1.086, 2.38, 20.01], [1.181, 8.784, 16.126], [9.855, 6.207, 19.622], [4.686, 10.214, 22.208], [9.84, 10.027, 17.922], [9.939, 6.375, 21.713], [2.034, 7.665, 12.779], [8.187, 10.215, 22.21], [6.438, 3.85, 21.913], [8.187, 1.082, 23.685], [2.936, 2.377, 23.308], [1.186, 10.214, 22.209], [9.94, 3.845, 21.908], [8.189, 4.961, 22.189], [1.189, 1.08, 23.685], [4.684, 8.766, 23.728], [9.96, 1.105, 19.545], [4.687, 1.08, 23.684], [6.238, 7.53, 14.877], [3.107, 5.438, 17.792], [7.801, 0.052, 16.069], [10.478, 4.475, 14.175], [6.437, 9.104, 21.92], [8.19, 3.524, 23.723], [6.437, 1.131, 21.726], [6.435, 7.622, 23.299], [9.476, 8.715, 14.616], [8.259, 4.834, 16.84], [4.648, 5.218, 19.942], [4.686, 4.961, 22.191], [2.935, 9.1, 21.917], [8.928, 6.611, 16.318], [9.937, 1.126, 21.727], [0.356, 1.88, 17.719], [8.184, 6.327, 23.663], [0.849, 7.579, 19.205], [2.77, 1.232, 19.665], [1.296, 5.211, 20.035], [6.943, 1.734, 13.915], [4.685, 3.522, 23.724], [9.304, 1.306, 16.584], [4.662, 9.222, 18.385], [6.565, 6.654, 19.505], [4.893, 3.136, 16.191], [1.336, 9.342, 13.535], [8.223, 8.596, 17.087], [2.919, 7.125, 16.153], [4.833, 5.306, 14.688], [2.868, 10.483, 18.097], [8.587, 3.055, 13.488], [7.836, 4.362, 11.84], [5.094, 4.512, 11.768], [8.615, 3.074, 15.872], [7.206, 10.426, 12.749], [5.94, 2.898, 19.299], [4.425, 8.894, 16.237], [5.913, 1.038, 15.678], [10.279, 5.038, 11.095], [7.522, 5.187, 14.672], [0.306, 6.704, 12.504], [8.087, 5.263, 20.138], [9.435, 6.614, 14.173], [1.316, 3.752, 18.298]]}, "run_times": ["melt and quench of 2 cells with the learned potential PET-MAD, 64 runs (164 atoms): 2,638 to 8,267 s each on 4 vCPUs (AMD EPYC, Intel Xeon).", "r²SCAN relaxation, 128 runs (164 atoms): 107 to 719 s each on 16 vCPUs (AMD EPYC, Intel Xeon).", "HSE06 single point, 4 runs (164 atoms): 399 to 619 s each on 16 vCPUs (AMD EPYC, Intel Xeon)."]}